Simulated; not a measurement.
{"material": "amorphous HfTiO₄ on GaP", "family": "amorphous insulators on silicon, germanium and other cubic channels", "design": {"channel": "GaP", "host": "Ti", "guest": "Hf", "share": 0.5, "nitrogen": 0}, "what": "one periodic stack of amorphous HfTiO₄ and GaP(001), with two interfaces", "formula": "Ga48Hf20Ti20O92P40", "method": "A stack is periodic, with two abrupt interfaces on GaP(001), and has no native oxide, interlayer, hydrogen or fixed charge. Both of the channel's faces end in Ga. The insulator has just enough extra anions to take the electrons of the faces' cut bonds. The insulator was melted and quenched between the faces by the learned potential PET-MAD, with every mass set to 25 u, under restraints that keep the channel whole, its back bonds free of anions, the anions apart and the film unpolarised. Then r²SCAN relaxed it for up to about eight steps at one k-point, with the channel's inner planes held, and lined up the two sides by the potentials at their atoms. The insulator's edges are medians over 6 cells of the glass alone, which PET-MAD quenched and r²SCAN relaxed. They are from PBE0 with 1/ε∞ of exact exchange, in one snapshot of PET-MAD's zero-point and 300 K vibrations. The channel's edges are HSE06's at r²SCAN's lattice, with the valence edge raised as spin–orbit coupling raises r²SCAN's. The code is our DFT code, but for the channel's lattice and spin–orbit shift and the glass's ε∞, which are VASP's.", "check_against_measurements": {"summary": "This method failed its check, against internal photoemission from one group on 12 channels and photoemission from seven groups on silicon. Between channels, a change in the insulator's conduction edge over the channel's valence edge was 0.68 eV off (root mean square), where 0.5 was allowed and predicting no change gives 0.70. A change of insulator was 0.69 eV off for electrons, against 0.64, and 0.87 for holes, against 0.92. Without silica, both were about twice as far off as predicting no change. Against internal photoemission, the conduction edges of insulators other than silica lay 0.5 eV too low on silicon, on average, and 0.5 eV too high on germanium. Barriers for holes were 0.7 eV too high on average, and Al₂O₃'s and HfO₂'s on silicon 0.9 to 2.3 eV too high. Nine of the alloy channels weren't compared, SiGe among them. The channel's gap, which the barrier for electrons subtracts, is unchecked, as are the density, the permittivity and the bonds.", "properties": {}}, "caveats": ["The potential feels no long-range field, and it sets where the ions near the interface end up, and so the interface's dipole. Melting eight pairs again in r²SCAN moved their mean barriers by up to 0.7 eV, and the standard errors leave that out.", "A stack has a gap if r²SCAN gives it over 0.3 eV at its one k-point. The others are averaged in, and the mean is unsound if they are the majority.", "By our own rule, a cell is partly crystallised if its cations' strongest Bragg peak is over half a perfect crystal's. Glassy ones have 0.15 to 0.4 of it, and some lie between.", "The hybrid's gaps of these glasses can miss those of real films by about 2 eV either way. Silica's is 9.9 eV against a measured 8.9 (Afanas'ev and Stesmans, 2000)."], "this_stack": {"electron_barrier_ev": 0.726, "hole_barrier_ev": 2.168, "r2scan_gap_at_one_k_point_ev": 2.066}, "mean_of_all_stacks": {"electron_barrier_ev": 0.524, "hole_barrier_ev": 2.368, "percent_with_a_gap": 100.0}, "partly_crystallised": false, "strongest_bragg_peak_of_the_cations": 0.303, "mean_atom_of_the_channel_faces": {"bonds_to_insulator_anions": 2.0, "bonds_to_insulator_cations": 0.062, "bonds_along_the_face": 0.0, "share_with_under_four_bonds": 0.0}, "largest_force_left_ev_angstrom": 0.04, "quench_ps": 13.8, "structure_from_learned_potential": {"lattice_angstrom": [[10.9, 0.0, 0.0], [0.0, 10.9, 0.0], [0.0, 0.0, 30.341]], "sites_fractional": [["Ga", 0.0201, 0.9944, 0.4472], ["Ga", 0.2394, 0.1981, 0.4591], ["Ga", 0.9983, 0.4979, 0.4471], ["Ga", 0.2819, 0.7822, 0.4528], ["Ga", 0.5066, 0.0097, 0.4449], ["Ga", 0.7912, 0.2648, 0.448], ["Ga", 0.5116, 0.4918, 0.4524], ["Ga", 0.8019, 0.7884, 0.4483], ["P", 0.1349, 0.3635, 0.4115], ["P", 0.3775, 0.1319, 0.403], ["P", 0.1358, 0.8664, 0.4023], ["P", 0.3855, 0.6281, 0.4106], ["P", 0.6351, 0.3692, 0.4066], ["P", 0.8925, 0.1247, 0.4037], ["P", 0.6404, 0.8807, 0.4068], ["P", 0.8803, 0.6299, 0.4033], ["Ga", 0.0099, 0.2557, 0.3597], ["Ga", 0.2529, 0.002, 0.3591], ["Ga", 0.0047, 0.7501, 0.358], ["Ga", 0.2541, 0.5002, 0.364], ["Ga", 0.5043, 0.2552, 0.3595], ["Ga", 0.7559, 0.0062, 0.3594], ["Ga", 0.5056, 0.752, 0.3617], ["Ga", 0.7501, 0.5026, 0.3602], ["P", 0.125, 0.125, 0.3143], ["P", 0.375, 0.375, 0.3143], ["P", 0.125, 0.625, 0.3143], ["P", 0.375, 0.875, 0.3143], ["P", 0.625, 0.125, 0.3143], ["P", 0.875, 0.375, 0.3143], ["P", 0.625, 0.625, 0.3143], ["P", 0.875, 0.875, 0.3143], ["Ga", 0.0, 0.0, 0.2694], ["Ga", 0.25, 0.25, 0.2694], ["Ga", 0.0, 0.5, 0.2694], ["Ga", 0.25, 0.75, 0.2694], ["Ga", 0.5, 0.0, 0.2694], ["Ga", 0.75, 0.25, 0.2694], ["Ga", 0.5, 0.5, 0.2694], ["Ga", 0.75, 0.75, 0.2694], ["P", 0.125, 0.375, 0.2245], ["P", 0.375, 0.125, 0.2245], ["P", 0.125, 0.875, 0.2245], ["P", 0.375, 0.625, 0.2245], ["P", 0.625, 0.375, 0.2245], ["P", 0.875, 0.125, 0.2245], ["P", 0.625, 0.875, 0.2245], ["P", 0.875, 0.625, 0.2245], ["Ga", 0.0, 0.25, 0.1796], ["Ga", 0.25, 0.0, 0.1796], ["Ga", 0.0, 0.75, 0.1796], ["Ga", 0.25, 0.5, 0.1796], ["Ga", 0.5, 0.25, 0.1796], ["Ga", 0.75, 0.0, 0.1796], ["Ga", 0.5, 0.75, 0.1796], ["Ga", 0.75, 0.5, 0.1796], ["P", 0.125, 0.125, 0.1347], ["P", 0.375, 0.375, 0.1347], ["P", 0.125, 0.625, 0.1347], ["P", 0.375, 0.875, 0.1347], ["P", 0.625, 0.125, 0.1347], ["P", 0.875, 0.375, 0.1347], ["P", 0.625, 0.625, 0.1347], ["P", 0.875, 0.875, 0.1347], ["Ga", 0.9988, 0.9986, 0.0898], ["Ga", 0.248, 0.251, 0.0895], ["Ga", 0.9974, 0.5016, 0.0885], ["Ga", 0.2526, 0.7511, 0.0899], ["Ga", 0.4991, 0.0004, 0.0882], ["Ga", 0.7501, 0.2473, 0.0887], ["Ga", 0.5071, 0.4968, 0.0913], ["Ga", 0.7526, 0.746, 0.0871], ["P", 0.1243, 0.3781, 0.0451], ["P", 0.3685, 0.1273, 0.0414], ["P", 0.1232, 0.874, 0.0441], ["P", 0.3833, 0.6217, 0.0502], ["P", 0.6291, 0.3767, 0.0425], ["P", 0.8749, 0.1203, 0.0441], ["P", 0.6239, 0.8717, 0.045], ["P", 0.8761, 0.6148, 0.0359], ["Ga", 0.0011, 0.2497, 0.0016], ["Ga", 0.2153, 0.0263, 0.999], ["Ga", 0.0323, 0.7197, 0.9976], ["Ga", 0.2563, 0.5081, 0.0047], ["Ga", 0.4659, 0.2886, 0.0037], ["Ga", 0.7454, 0.9951, 0.0002], ["Ga", 0.5066, 0.7357, 0.0021], ["Ga", 0.7718, 0.4609, 0.9898], ["O", 0.7765, 0.088, 0.7875], ["Ti", 0.6831, 0.6335, 0.5375], ["Hf", 0.1245, 0.3917, 0.8602], ["O", 0.8637, 0.823, 0.7227], ["Hf", 0.1456, 0.6327, 0.5425], ["Hf", 0.8691, 0.6335, 0.6234], ["O", 0.7883, 0.7641, 0.585], ["O", 0.5643, 0.1089, 0.4906], ["O", 0.3017, 0.1899, 0.5186], ["Hf", 0.1416, 0.1028, 0.9036], ["Ti", 0.5929, 0.1419, 0.9165], ["O", 0.7007, 0.961, 0.5472], ["O", 0.853, 0.3899, 0.7435], ["O", 0.229, 0.7128, 0.6048], ["O", 0.0426, 0.7907, 0.9414], ["O", 0.6626, 0.5668, 0.7436], ["O", 0.7227, 0.6457, 0.6677], ["O", 0.6645, 0.3858, 0.6558], ["O", 0.9158, 0.4631, 0.652], ["Ti", 0.2379, 0.7834, 0.9401], ["Hf", 0.6904, 0.7669, 0.719], ["O", 0.5963, 0.7639, 0.8675], ["Ti", 0.3314, 0.7378, 0.747], ["Hf", 0.2913, 0.9771, 0.5276], ["O", 0.5072, 0.2567, 0.8662], ["O", 0.7275, 0.1803, 0.712], ["O", 0.985, 0.7809, 0.827], ["O", 0.8401, 0.9982, 0.6693], ["O", 0.9084, 0.9018, 0.479], ["O", 0.2326, 0.4658, 0.5496], ["Ti", 0.3244, 0.5991, 0.8521], ["O", 0.0009, 0.7394, 0.6489], ["O", 0.2276, 0.9657, 0.941], ["O", 0.9505, 0.1719, 0.7201], ["Hf", 0.8493, 0.3023, 0.6812], ["O", 0.1481, 0.0615, 0.4787], ["Ti", 0.0517, 0.6487, 0.7914], ["O", 0.6273, 0.3369, 0.7828], ["O", 0.7989, 0.1944, 0.5047], ["O", 0.0063, 0.9833, 0.8833], ["Hf", 0.9603, 0.0834, 0.6299], ["O", 0.4112, 0.3976, 0.4869], ["O", 0.7862, 0.5183, 0.566], ["O", 0.0747, 0.5942, 0.4862], ["Hf", 0.6389, 0.62, 0.9057], ["O", 0.7073, 0.5568, 0.839], ["O", 0.1044, 0.3422, 0.7976], ["Hf", 0.6549, 0.0622, 0.6602], ["O", 0.8024, 0.9049, 0.8583], ["O", 0.4497, 0.3531, 0.5865], ["O", 0.7915, 0.1898, 0.6302], ["O", 0.3188, 0.5888, 0.7292], ["O", 0.3891, 0.4579, 0.8193], ["O", 0.1754, 0.6374, 0.9774], ["O", 0.5124, 0.0046, 0.8031], ["Ti", 0.85, 0.0161, 0.7311], ["Ti", 0.5795, 0.8686, 0.5813], ["O", 0.7302, 0.4623, 0.9293], ["O", 0.5551, 0.7106, 0.5645], ["Ti", 0.586, 0.511, 0.687], ["O", 0.003, 0.1075, 0.8148], ["O", 0.4744, 0.5423, 0.8928], ["O", 0.6736, 0.96, 0.7262], ["Hf", 0.0879, 0.9364, 0.8133], ["O", 0.3543, 0.3983, 0.9739], ["Hf", 0.2889, 0.6121, 0.6608], ["O", 0.6329, 0.0774, 0.9683], ["O", 0.3831, 0.9167, 0.4693], ["O", 0.4991, 0.7842, 0.7413], ["Hf", 0.3998, 0.1185, 0.8425], ["O", 0.6175, 0.6547, 0.9686], ["O", 0.2321, 0.0217, 0.8451], ["O", 0.6171, 0.5529, 0.4932], ["O", 0.0207, 0.2442, 0.892], ["Hf", 0.5903, 0.1279, 0.7545], ["O", 0.9824, 0.4781, 0.8836], ["Ti", 0.8731, 0.8658, 0.5445], ["O", 0.4685, 0.5884, 0.6554], ["Hf", 0.5401, 0.8233, 0.8105], ["Hf", 0.4071, 0.3734, 0.9049], ["O", 0.9704, 0.3309, 0.5644], ["Hf", 0.8451, 0.0766, 0.8491], ["Ti", 0.5951, 0.2989, 0.6061], ["O", 0.9275, 0.0023, 0.5736], ["O", 0.8779, 0.4, 0.476], ["Ti", 0.9027, 0.8482, 0.9115], ["O", 0.2692, 0.7322, 0.8866], ["O", 0.4804, 0.4126, 0.7178], ["O", 0.2679, 0.2378, 0.8823], ["O", 0.7547, 0.1759, 0.8947], ["O", 0.4414, 0.9432, 0.5616], ["O", 0.8922, 0.342, 0.9686], ["O", 0.1697, 0.5686, 0.8242], ["Ti", 0.3474, 0.3517, 0.5376], ["O", 0.8915, 0.5897, 0.798], ["O", 0.0199, 0.5599, 0.586], ["Ti", 0.1176, 0.842, 0.6091], ["O", 0.0148, 0.9618, 0.7517], ["O", 0.0787, 0.9552, 0.6566], ["O", 0.8443, 0.3216, 0.8295], ["O", 0.5806, 0.1324, 0.5994], ["O", 0.1782, 0.8063, 0.7753], ["O", 0.2449, 0.7801, 0.6915], ["Ti", 0.0518, 0.4137, 0.6181], ["Ti", 0.839, 0.3667, 0.5366], ["O", 0.1845, 0.9699, 0.5793], ["O", 0.5123, 0.1155, 0.6968], ["O", 0.8297, 0.9117, 0.9569], ["O", 0.7077, 0.775, 0.7881], ["O", 0.111, 0.1463, 0.9711], ["O", 0.0524, 0.6445, 0.7334], ["O", 0.6768, 0.3064, 0.5551], ["O", 0.2365, 0.7867, 0.512], ["O", 0.0236, 0.7858, 0.5598], ["O", 0.5182, 0.2717, 0.9467], ["O", 0.3866, 0.7177, 0.8106], ["O", 0.0203, 0.2558, 0.6443], ["Hf", 0.8598, 0.3555, 0.8977], ["O", 0.7743, 0.7416, 0.5048], ["Ti", 0.4625, 0.3736, 0.7757], ["Ti", 0.6651, 0.1249, 0.535], ["Ti", 0.7447, 0.468, 0.7861], ["O", 0.2538, 0.4784, 0.8947], ["O", 0.4223, 0.2103, 0.7808], ["O", 0.8231, 0.699, 0.8965], ["Ti", 0.8085, 0.7114, 0.8336], ["Hf", 0.9553, 0.263, 0.7795], ["O", 0.3806, 0.7898, 0.9673], ["Hf", 0.056, 0.8181, 0.7088], ["O", 0.189, 0.4663, 0.6459], ["O", 0.6063, 0.8916, 0.6398], ["O", 0.4884, 0.0336, 0.8912]]}, "structure_after_r2scan": {"lattice_angstrom": [[10.9, 0.0, 0.0], [0.0, 10.9, 0.0], [0.0, 0.0, 30.341]], "sites_fractional": [["Ga", 0.0104, 0.9936, 0.4465], ["Ga", 0.2289, 0.2014, 0.4573], ["Ga", 0.9879, 0.4969, 0.4474], ["Ga", 0.2716, 0.7774, 0.453], ["Ga", 0.4949, 0.0068, 0.4436], ["Ga", 0.7822, 0.2647, 0.4476], ["Ga", 0.5009, 0.4891, 0.4505], ["Ga", 0.7931, 0.7894, 0.4467], ["P", 0.1278, 0.3644, 0.4117], ["P", 0.369, 0.1316, 0.4021], ["P", 0.1284, 0.8647, 0.4024], ["P", 0.3792, 0.6283, 0.4096], ["P", 0.6281, 0.3674, 0.4057], ["P", 0.8864, 0.1258, 0.4035], ["P", 0.6333, 0.8814, 0.4058], ["P", 0.8739, 0.6297, 0.4027], ["Ga", 0.0069, 0.2542, 0.3594], ["Ga", 0.2484, 0.9984, 0.359], ["Ga", 0.0011, 0.7474, 0.3577], ["Ga", 0.251, 0.4989, 0.3636], ["Ga", 0.5004, 0.2516, 0.3589], ["Ga", 0.753, 0.0047, 0.359], ["Ga", 0.5026, 0.7506, 0.3612], ["Ga", 0.7467, 0.5002, 0.3598], ["P", 0.125, 0.125, 0.3143], ["P", 0.375, 0.375, 0.3143], ["P", 0.125, 0.625, 0.3143], ["P", 0.375, 0.875, 0.3143], ["P", 0.625, 0.125, 0.3143], ["P", 0.875, 0.375, 0.3143], ["P", 0.625, 0.625, 0.3143], ["P", 0.875, 0.875, 0.3143], ["Ga", 0.0, 0.0, 0.2694], ["Ga", 0.25, 0.25, 0.2694], ["Ga", 0.0, 0.5, 0.2694], ["Ga", 0.25, 0.75, 0.2694], ["Ga", 0.5, 0.0, 0.2694], ["Ga", 0.75, 0.25, 0.2694], ["Ga", 0.5, 0.5, 0.2694], ["Ga", 0.75, 0.75, 0.2694], ["P", 0.125, 0.375, 0.2245], ["P", 0.375, 0.125, 0.2245], ["P", 0.125, 0.875, 0.2245], ["P", 0.375, 0.625, 0.2245], ["P", 0.625, 0.375, 0.2245], ["P", 0.875, 0.125, 0.2245], ["P", 0.625, 0.875, 0.2245], ["P", 0.875, 0.625, 0.2245], ["Ga", 0.0, 0.25, 0.1796], ["Ga", 0.25, 0.0, 0.1796], ["Ga", 0.0, 0.75, 0.1796], ["Ga", 0.25, 0.5, 0.1796], ["Ga", 0.5, 0.25, 0.1796], ["Ga", 0.75, 0.0, 0.1796], ["Ga", 0.5, 0.75, 0.1796], ["Ga", 0.75, 0.5, 0.1796], ["P", 0.125, 0.125, 0.1347], ["P", 0.375, 0.375, 0.1347], ["P", 0.125, 0.625, 0.1347], ["P", 0.375, 0.875, 0.1347], ["P", 0.625, 0.125, 0.1347], ["P", 0.875, 0.375, 0.1347], ["P", 0.625, 0.625, 0.1347], ["P", 0.875, 0.875, 0.1347], ["Ga", 0.9963, 0.0004, 0.0899], ["Ga", 0.2466, 0.2521, 0.0894], ["Ga", 0.9955, 0.503, 0.0885], ["Ga", 0.2503, 0.7525, 0.0901], ["Ga", 0.4968, 0.0023, 0.0884], ["Ga", 0.7477, 0.2495, 0.0888], ["Ga", 0.5049, 0.4986, 0.0911], ["Ga", 0.7511, 0.7466, 0.0873], ["P", 0.121, 0.3791, 0.0451], ["P", 0.3659, 0.1286, 0.0411], ["P", 0.1204, 0.8754, 0.0444], ["P", 0.3783, 0.622, 0.0499], ["P", 0.6254, 0.3779, 0.0424], ["P", 0.87, 0.1215, 0.0442], ["P", 0.6199, 0.8714, 0.0456], ["P", 0.8716, 0.6159, 0.0362], ["Ga", 0.9953, 0.2518, 0.0021], ["Ga", 0.2108, 0.0282, 0.9993], ["Ga", 0.0258, 0.7241, 0.9981], ["Ga", 0.2502, 0.5098, 0.0037], ["Ga", 0.4617, 0.2906, 0.0033], ["Ga", 0.7353, 1.0, 0.001], ["Ga", 0.5011, 0.7375, 0.0026], ["Ga", 0.7644, 0.4643, 0.9892], ["O", 0.7478, 0.0735, 0.7858], ["Ti", 0.6646, 0.6357, 0.5347], ["Hf", 0.1134, 0.3927, 0.8602], ["O", 0.8409, 0.8197, 0.7235], ["Hf", 0.1258, 0.6345, 0.5436], ["Hf", 0.8388, 0.635, 0.6222], ["O", 0.7623, 0.766, 0.5824], ["O", 0.55, 0.1113, 0.4882], ["O", 0.2876, 0.1947, 0.5169], ["Hf", 0.1305, 0.1038, 0.9046], ["Ti", 0.5813, 0.1391, 0.9184], ["O", 0.6884, 0.969, 0.5463], ["O", 0.8302, 0.3919, 0.7456], ["O", 0.1949, 0.7209, 0.6061], ["O", 0.0323, 0.7961, 0.9418], ["O", 0.6444, 0.5782, 0.7421], ["O", 0.6912, 0.6499, 0.666], ["O", 0.6358, 0.3915, 0.6544], ["O", 0.8812, 0.467, 0.653], ["Ti", 0.2312, 0.7869, 0.9419], ["Hf", 0.6666, 0.7652, 0.7195], ["O", 0.5753, 0.77, 0.8714], ["Ti", 0.3109, 0.7355, 0.7479], ["Hf", 0.2768, 0.9785, 0.5246], ["O", 0.4978, 0.2507, 0.8668], ["O", 0.6781, 0.1949, 0.7116], ["O", 0.9737, 0.7856, 0.8295], ["O", 0.8131, 0.9984, 0.6707], ["O", 0.8945, 0.9055, 0.4786], ["O", 0.2134, 0.4694, 0.549], ["Ti", 0.3097, 0.5974, 0.8562], ["O", 0.9666, 0.745, 0.6475], ["O", 0.2188, 0.9669, 0.9412], ["O", 0.9122, 0.1678, 0.7205], ["Hf", 0.813, 0.3053, 0.6833], ["O", 0.1392, 0.0624, 0.477], ["Ti", 0.0415, 0.655, 0.7932], ["O", 0.6104, 0.3765, 0.7945], ["O", 0.7826, 0.1965, 0.5045], ["O", 0.9907, 0.9908, 0.8826], ["Hf", 0.9351, 0.0884, 0.634], ["O", 0.3945, 0.4032, 0.4853], ["O", 0.7634, 0.5212, 0.5656], ["O", 0.058, 0.5954, 0.4869], ["Hf", 0.6277, 0.6218, 0.906], ["O", 0.6957, 0.5725, 0.84], ["O", 0.0881, 0.3407, 0.7978], ["Hf", 0.6279, 0.0603, 0.6585], ["O", 0.7889, 0.9054, 0.8574], ["O", 0.4291, 0.3607, 0.5845], ["O", 0.7664, 0.1902, 0.6316], ["O", 0.2963, 0.5879, 0.728], ["O", 0.3568, 0.4363, 0.8262], ["O", 0.1686, 0.6417, 0.9776], ["O", 0.4824, 0.9919, 0.8033], ["Ti", 0.8292, 0.0064, 0.7333], ["Ti", 0.5643, 0.8699, 0.5769], ["O", 0.7227, 0.4634, 0.9286], ["O", 0.5331, 0.713, 0.5587], ["Ti", 0.557, 0.5147, 0.6863], ["O", 0.9819, 0.1043, 0.8109], ["O", 0.4622, 0.5421, 0.8924], ["O", 0.6509, 0.9546, 0.7233], ["Hf", 0.0736, 0.9391, 0.8135], ["O", 0.348, 0.3988, 0.9737], ["Hf", 0.2601, 0.6174, 0.6612], ["O", 0.6144, 0.0804, 0.9721], ["O", 0.3723, 0.9125, 0.468], ["O", 0.4767, 0.7822, 0.7411], ["Hf", 0.3879, 0.115, 0.8445], ["O", 0.6095, 0.6526, 0.9694], ["O", 0.2154, 0.0248, 0.8452], ["O", 0.6098, 0.5482, 0.4903], ["O", 0.0152, 0.2471, 0.8944], ["Hf", 0.5567, 0.1062, 0.7509], ["O", 0.9622, 0.473, 0.8787], ["Ti", 0.853, 0.8682, 0.543], ["O", 0.4375, 0.5832, 0.6536], ["Hf", 0.5192, 0.8146, 0.8134], ["Hf", 0.3949, 0.3714, 0.9042], ["O", 0.9438, 0.3314, 0.567], ["Hf", 0.8266, 0.0811, 0.8471], ["Ti", 0.5724, 0.3049, 0.6042], ["O", 0.9169, 0.9926, 0.5793], ["O", 0.8666, 0.3996, 0.4758], ["Ti", 0.8928, 0.8546, 0.9121], ["O", 0.2637, 0.7348, 0.8879], ["O", 0.468, 0.4186, 0.7234], ["O", 0.2594, 0.2348, 0.8836], ["O", 0.7439, 0.168, 0.8983], ["O", 0.4303, 0.9514, 0.5577], ["O", 0.8859, 0.3441, 0.969], ["O", 0.1537, 0.5692, 0.8266], ["Ti", 0.3281, 0.357, 0.5356], ["O", 0.8773, 0.6023, 0.7976], ["O", 0.9946, 0.5617, 0.5866], ["Ti", 0.0854, 0.8554, 0.6051], ["O", 0.9985, 0.9543, 0.7502], ["O", 0.058, 0.9584, 0.6557], ["O", 0.8329, 0.2883, 0.8328], ["O", 0.5574, 0.1394, 0.5988], ["O", 0.1686, 0.8038, 0.781], ["O", 0.2218, 0.7823, 0.6939], ["Ti", 0.0201, 0.418, 0.621], ["Ti", 0.819, 0.3708, 0.5361], ["O", 0.1714, 0.9698, 0.5763], ["O", 0.4768, 0.0881, 0.6947], ["O", 0.8185, 0.9204, 0.9565], ["O", 0.686, 0.7787, 0.7894], ["O", 0.1046, 0.1469, 0.9722], ["O", 0.0397, 0.6487, 0.7346], ["O", 0.6562, 0.3105, 0.5532], ["O", 0.2223, 0.7856, 0.5119], ["O", 0.999, 0.7847, 0.5556], ["O", 0.5128, 0.2763, 0.9461], ["O", 0.3763, 0.6965, 0.8104], ["O", 0.9909, 0.2622, 0.6482], ["Hf", 0.8497, 0.3479, 0.8992], ["O", 0.7567, 0.7456, 0.5028], ["Ti", 0.4494, 0.3747, 0.7818], ["Ti", 0.6461, 0.1306, 0.5336], ["Ti", 0.7277, 0.493, 0.785], ["O", 0.2369, 0.4785, 0.8985], ["O", 0.4182, 0.2082, 0.7823], ["O", 0.81, 0.7062, 0.8976], ["Ti", 0.7964, 0.7255, 0.8349], ["Hf", 0.9382, 0.2657, 0.7793], ["O", 0.3735, 0.7948, 0.9687], ["Hf", 0.0308, 0.815, 0.7057], ["O", 0.1569, 0.474, 0.6483], ["O", 0.584, 0.8938, 0.6349], ["O", 0.476, 0.0303, 0.8926]]}, "definitions": "The barrier for holes is the channel's valence edge less the insulator's, and that for electrons is the insulator's conduction edge less the channel's. By our own rule, the glass's valence edge passes over one filled level for every 20 anions, which in oxides usually puts it 0.2 to 0.7 eV under the highest, and with nitrogen can put it further. Its conduction edge passes over up to as many empty levels that are spread over fewer than ten atoms.", "run_times": ["r²SCAN and HSE06 on the channel's crystal in our DFT code (8 atoms): 15 s on 16 vCPUs (AMD EPYC).", "melt, quench and vibrations of the glass with PET-MAD, 6 runs (102 atoms): 2,140 to 2,190 s each on 4 vCPUs (AMD EPYC).", "r²SCAN relaxation of the glass in our DFT code, 6 runs (102 atoms): 198 to 529 s each on 16 vCPUs (AMD EPYC, Intel Xeon).", "levels of the glass in our DFT code, once with HSE06 and twice with dielectric-dependent PBE0, 6 runs (102 atoms): 435 to 1,007 s each on 16 vCPUs (AMD EPYC, Intel Xeon).", "melt and quench of the insulator on the channel with PET-MAD, 10 runs (220 atoms): 542 to 1,390 s each on 16 vCPUs (AMD EPYC, Intel Xeon).", "r²SCAN relaxation of the stack in our DFT code, 10 runs (220 atoms): 219 to 603 s each on 16 vCPUs (AMD EPYC, Intel Xeon)."]}